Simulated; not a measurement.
{"formula": "AgMgGaTe3", "space_group": "Cm", "property": "refractive index and optical absorption", "method": {"name": "r²SCAN+rVV10 by independent particles, moved to HSE06's gap, without excitons, local fields, phonons or spin–orbit coupling", "program": "dft", "known_error": "In our tests on 54 crystals with direct gaps over 1.2 eV, it missed the refractive index measured below the gap by 3% on average, while Abbe numbers were about a quarter too high, and absorption near the edge was often only half the measured."}, "notes": ["If p, d or f levels of Te form a band edge, spin–orbit coupling mixes them, which can shrink the spread between polarisations.", "The onsets share the error of HSE06's gap. In our tests on 80 compounds of Cu or Ag, HSE06 missed the measured gap by 0.35 eV on average, and was usually too narrow.", "The remaining notes are on the crystal's structure and ground state.", "r²SCAN+rVV10 puts Cu's and Ag's filled d levels too high, so such a compound's gap is typically 0.6 to 1.1 eV too narrow, and can close."], "caution": "Some of these results are doubtful; see the notes after them.", "structure": {"cell": {"a": 14.784, "b": 4.408, "c": 6.409, "beta": 115.9}, "sites": [["Ag", "2a", 0, 0, 0], ["Mg", "2a", 0.328, 0, 0.3292], ["Ga", "2a", 0.6594, 0, 0.6423], ["Te", "2a", 0.1619, 0, 0.8896], ["Te", "2a", 0.4988, 0, 0.2574], ["Te", "2a", 0.8239, 0, 0.5852]], "relaxed_in": "r²SCAN+rVV10", "starting_structure": "a calculated one, made by putting other elements into a structure from the Materials Project or the Crystallography Open Database and relaxing it with the learned potential PET-OMat"}, "values": {"refractive_index_at_long_wavelengths": 2.76, "electronic_permittivity": 7.59, "refractive_index_at_589_nm": 3.05, "refractive_index_at_589_nm_by_polarisation": {"along b": 2.78, "along a": 3.11, "perpendicular to the ab plane": 3.25}, "birefringence_at_long_wavelengths": 0.04, "birefringence_at_589_nm": 0.474, "abbe_number": null, "onset_of_direct_absorption_at_1_per_μm_eV": 1.21, "onset_above_band_gap_eV": 0.15, "onset_of_direct_absorption_at_10_per_μm_eV": 2.61, "direct_absorption_at_589_nm_per_μm": 6.1, "efficiency_of_an_ideal_solar_cell_0.5_μm_thick_by_direct_absorption_percent": 28.2}, "ground_state": {"method": "r²SCAN+rVV10", "program": "dft", "energy_above_hull_meV_per_atom": 31, "magnetic_order": "none"}, "notes_on_the_results": {"notes": ["Every transition is moved up by 0.45 eV, which makes the least direct gap 1.08 eV, as in HSE06. The band gap in HSE06 is 1.06 eV, and without phonons nothing is absorbed between the two.", "The transition across r²SCAN+rVV10's least direct gap, at Γ, is allowed: its Kane energy 2|p|²/m is 1.35 eV, as a mean over polarisations.", "Some polarisation reaches 1 per μm at 1.11 eV, and at 1.64 eV all of them do, a spread of 0.54 eV. The first polarisation lies along b and the last at 53° from a, 90° apart.", "Up to 8 eV, the mean ε₂, smoothed, has peaks of 11 at 5.2 eV and 10 at 5.8 eV.", "Light of 589 nm lies above the direct gap, so the index there is the real part of a complex one, which we haven't tested and which can change fast with the wavelength. The mean index rises by 0.1278 from 656 to 486 nm, for an Abbe number of 16.1, which doesn't count, since the crystal absorbs at or near those wavelengths.", "Sunlight (AM1.5G) offers 45.3 mA/cm² above the band gap of 1.06 eV, of which a film 500 nm thick on a mirror, with no reflection at its front, absorbs 40.2. With only the radiative loss of a perfect absorber with that gap, a film's efficiency would be 28.2%.", "Spin–orbit coupling, which is left out, narrows the least direct gap by 0.11 eV, and may move the onsets by as much."]}, "run_times": {"this_property": ["HSE06 single point with band energies (6 atoms, 72 k-points, bands at 1 k-point): 20 s on 16 vCPUs (AMD EPYC).", "HSE06 single point (6 atoms, 72 k-points): 60 s on 16 vCPUs (AMD EPYC).", "r²SCAN+rVV10 single point with independent-particle optics, 2 runs (6 atoms, 200 k-points): 40 s (1 k-point for the optics, 11 empty bands) and 6.8 min (34 empty bands) on 4 vCPUs (AMD EPYC).", "Together these used 51 vCPU-minutes."]}}